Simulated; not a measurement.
{"formula": "CsNaTiO3", "space_group": "Cmcm", "property": "point defect", "of": {"defect": "Mg on Na's site"}, "method": {"name": "r²SCAN supercell at one k-point, searched from several starting structures in PBEsol, corrected for its size, and set against HSE06's band edges", "program": "VASP 6.6.1, with our DFT code for the band edges and the permittivity, and pydefect 0.10.1 for the correction"}, "notes": ["Charges from +1 to −1 were calculated, in a supercell of 72 atoms whose images lie 11.2 Å apart. There, at one mean-value k-point, away from Γ, VASP relaxed ten defect structures with PBEsol, and then, with r²SCAN, the best at each charge that the defect held. A relaxation stops, often at its first step in the second functional, once it is predicted to gain under 4 meV more in the first or 8 meV in the second, and that gain is counted. One that runs out of steps may have up to 50 meV left. The size correction (after Kumagai and Oba) uses a static permittivity of 7.4 to 16.1 by axis.", "Only the nearest neighbours are listed, so longer bonds may be left out. In such a compound of Ti, HSE06's gap may be too wide as well as too narrow, and the levels' depths err with it. The edges' error also passes into the formation energies of charged states, and of those with a shallow or localised carrier.", "The remaining notes are on the crystal's structure and ground state.", "In a wide-gap oxide of Ti, V, Nb, Ta, Mo or W, the gap in r²SCAN is typically 0 to 15% below the measured edge of absorption, by our tests."], "caution": "Some of these results are doubtful; see the notes after them.", "values": {"host_band_gap_eV": 5.16, "stable_charges": [1, 0], "further_charges_may_be_stable": true, "transition_levels": [{"charges": "+1/0", "above_valence_band_eV": 4.18, "below_conduction_band_eV": 0.98, "kind": "electron localised at the defect"}], "formation_energy_with_fermi_level_at_valence_band_top_eV": {"+1": -2.95, "0": 1.23}, "formation_energy_with_fermi_level_in_mid_gap_eV": -0.37, "growth_for_these_energies": {"favours_the_defect": "most", "chemical_potentials_from_elements_at_0_K_eV": {"Mg": -0.9, "Na": -0.16}, "in_equilibrium_with": ["elemental Cs", "solid Cs₂TiO₃ (structure by analogy)", "solid MgO from the Materials Project", "solid Na₆Ti₇O₁₄ (structure by analogy)"]}, "unpaired_electrons": {"+1": 0, "0": 1}, "capture_of_a_carrier": {"charge_before": 0, "captures": "hole", "zero_phonon_line_eV": 4.18, "relaxation_energy_eV": 0.97, "mean_phonon_energy_meV": 70, "huang_rhys_factor": 13.9, "classical_barrier_to_nonradiative_capture_eV": 2.65, "emission_peak_if_radiative_eV": 3.21, "emission_width_at_300_K_eV": 0.66}}, "structure": {"cell": {"a": 6.007, "b": 11.207, "c": 5.627}, "sites": [["Cs", "4c", 0, 0.2317, 0.25], ["Na", "4c", 0, 0.9265, 0.25], ["Ti", "4c", 0, 0.5484, 0.25], ["O", "4c", 0, 0.7045, 0.25], ["O", "8e", 0.2885, 0, 0]], "relaxed_in": "r²SCAN", "starting_structure": "a calculated one from the Materials Project"}, "ground_state": {"method": "r²SCAN", "program": "our DFT code", "energy_above_hull_meV_per_atom": 0, "magnetic_order": "none"}, "notes_on_the_results": {"notes": ["Aligned by the mean electrostatic potential, HSE06's valence-band top lies 0.71 eV below r²SCAN's, and its conduction-band bottom 0.53 eV above r²SCAN's, whose gap is 3.92 eV with the supercell's settings. Unless it is said below, a deep level stays put while those edges move, so its depth changes by that edge's shift.", "At the level (+1/0) the electron is localised on a single Ti (one with 5 O neighbours). Its energy is taken from the orbital that it fills, in the distorted cell with that orbital empty, since r²SCAN would spread it out, and moves with the conduction-band bottom from r²SCAN to HSE06. It isn't known whether the defect can turn negative, since no starting structure put a second electron into the first one's distortion.", "At a charge of +1, it has 5 O at 2.16 to 2.19 Å, where Na had 5 O at 2.38 to 2.49 Å. At a charge of 0 the defect has the localised electron. 78% of its orbital is on one Ti. The Ti's 5 bonds to O, of 1.76 to 2.01 Å, lengthen by between 0.03 and 0.11 Å.", "At a charge of 0 the defect can capture a hole from the valence-band top, which frees 4.18 eV. The atoms then move, by 1.6 amu^½ Å in mass-weighted distance, and give 0.97 eV to phonons, so the emission peaks at 3.21 eV. Of that relaxation, 0.37 eV is the correction for the cell's size, mostly for the ions' polarisation beyond it. The motion and its forces are only those within the cell. By the forces that set off that motion, the phonons' mean energy is 70 meV, and so the Huang–Rhys factor is 14. That makes the band 0.61 eV wide at half its height in the cold, and 0.66 eV at 300 K. The two states' parabolas cross 2.7 eV up, which is the classical barrier to capture without light. Any error in HSE06's gap passes into these energies. Stiff modes rule the phonons' mean energy, so the Huang–Rhys factor is a lower bound. The hole is taken from its band's edge, though by this method it first traps itself in this crystal, by 0.64 eV, which would lower the zero-phonon line by as much. In our tests in GaN, this method's emission peaks were 0.15 to 0.9 eV too low.", "At a charge of −1 the extra electrons spread widely from each of the search's usual starting structures that settled in PBEsol, whose conduction band lies too low. So four distorted starting structures were relaxed again at a k-point where that band lies 0.17 eV higher. None gave a settled structure with those electrons localised in the gap. A DX centre isn't ruled out.", "By this method an electron also traps itself in the perfect crystal, by 0.57 eV, so no more than the rest of its depth binds it to the defect.", "O₂ is taken as no richer than at 1000 K and 1 bar, and all else is at 0 K. With the Fermi level less than 2.95 eV above the valence-band top its energy is below zero, so it would form until it had pushed the Fermi level back."], "on_the_method": {"known_error": "Twenty donors' levels were 0.15 eV from measured ones on average, but the seven deeper than 0.1 eV were 0.4 off and the worst 1.4; formation energies were 0.5 eV off for Schottky and Frenkel pairs, nearly all in halides, and a like calculation of neutral oxygen vacancies was 0.8 eV off."}}, "run_times": {"this_property": ["Our DFT code, r²SCAN single point (12 atoms, 48 k-points): 11 s on 4 vCPUs (Intel Xeon).", "Our DFT code, HSE06 single point with band energies, 2 runs (12 atoms, 36 k-points, bands at 1 k-point): 20 s each on 16 vCPUs (AMD EPYC).", "Our DFT code, r²SCAN single point with band energies (12 atoms, 90 k-points, bands at 4 k-points): 15 s on 4 vCPUs (Intel Xeon).", "Our DFT code, r²SCAN DFPT Γ-point phonons, permittivity and Born charges with their ground state (12 atoms, 48 k-points, further k-points of its own for the field's response): 19 s on 16 vCPUs (AMD EPYC).", "pydefect, finite-size charge corrections, 13 runs: 2 to 4 s each on 4 vCPUs, summing to 39 s.", "Its runs, timed or not, include those on the perfect crystal, and any on an element, but not those behind its hull of competing phases."]}}